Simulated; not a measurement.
{"formula": "Ti8PtSn2", "space_group": "C2/m", "property": "altermagnetism and spin splitting", "method": {"name": "r²SCAN", "program": "dft", "known_error": "Its classing of a given order agreed with a second analysis for all 137 antiferromagnets in our tests, so it is as sure as the calculated order and structure."}, "notes": ["The values leave out spin–orbit coupling.", "The remaining notes are on the crystal's structure and ground state.", "r²SCAN can give a metal moments that are too large, or that the real one lacks, and can choose the wrong order."], "structure": {"cell": {"a": 15.506, "b": 4.704, "c": 5.328, "beta": 94.32}, "sites": [["Ti", "4i", 0.086, 0, 0.5534], ["Ti", "4i", 0.1613, 0, 0.1104], ["Ti", "4i", 0.2665, 0, 0.6631], ["Ti", "4i", 0.4568, 0, 0.7265], ["Pt", "2a", 0, 0, 0], ["Sn", "4i", 0.3478, 0, 0.1999]], "relaxed_in": "r²SCAN", "starting_structure": "a calculated one from the Alexandria database"}, "values": {"is_altermagnet": false, "largest_spin_moment_within_a_sphere_μB": 0.85}, "ground_state": {"method": "r²SCAN", "program": "dft", "energy_above_hull_meV_per_atom": 87, "magnetic_order": "antiferromagnetic"}, "notes_on_the_results": {"notes": ["In the calculated order, spins are opposed in all of the Ti1–Ti1 pairs at 2.68 Å and in all of the Ti1–Ti2 pairs at 2.71 Å. An element's sites are numbered as they come in the structure. The real crystal's pattern can be another.", "It isn't an altermagnet, since an inversion takes one spin's atoms to the other's, which makes the two spins' bands the same at every k-point. None of the orders that were searched is one."]}}